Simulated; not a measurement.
{"formula": "Ti6VBi2", "space_group": "P-62m", "property": "Bader charges", "method": {"name": "r²SCAN, with Bader's analysis of the density", "program": "our DFT code", "known_error": "In our tests on over 100 crystals, our DFT code's and VASP's mean charges of an element differed by 0.01 e in the median, and by about 0.3 e at most, in perchlorates, where our DFT code's match a calculation with all the electrons."}, "notes": ["Sites are numbered by element in the order of the structure's list, and are given only where an element's atoms differ by 0.05 e or more.", "A Bader charge is not an oxidation state: in a salt it's usually smaller, and in an alloy it also counts how the atoms share the space.", "Our own script averages the atoms' charges, and gives any maximum of the density on a bond between two like atoms of a non-metal or metalloid to those atoms.", "Electrons between the atoms, as in an electride, count as an atom's unless the density has a maximum there.", "The values leave out spin–orbit coupling."], "caution": "The crystal's structure or ground state is in some doubt; see the notes after the results.", "structure": {"cell": {"a": 7.461, "c": 3.526}, "sites": [["Ti", "3f", 0.3721, 0, 0], ["Ti", "3g", 0.7611, 0, 0.5], ["V", "1a", 0, 0, 0], ["Bi", "2d", "1/3", "2/3", 0.5]], "relaxed_in": "r²SCAN", "starting_structure": "a calculated one from the Open Quantum Materials Database"}, "values": {"mean_charges_e": {"Ti": 0.85, "V": -1.85, "Bi": -1.62}, "charges_of_unlike_sites_e": {"Ti1": 0.9, "Ti2": 0.79}, "mean_basin_volumes_Å3": {"Ti": 13.9, "V": 22.6, "Bi": 31.9}}, "ground_state": {"method": "r²SCAN", "program": "our DFT code", "energy_above_hull_meV_per_atom": 54, "magnetic_order": "antiferromagnetic"}, "notes_on_the_results": {"notes": ["The remaining notes are on the crystal's structure and ground state.", "DFT often gives a metal weak moments that the real one lacks, so this one's may not be real."]}, "run_times": {"this_property": ["Our DFT code, r²SCAN single point with Bader charges (18 atoms, 7×7×7 k-mesh, spin-polarised): 85 s on 16 vCPUs (AMD EPYC)."]}}